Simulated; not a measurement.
{"formula": "CaFe4B4", "space_group": "P4_2/n", "property": "magnetic moments under pressure", "method": {"name": "r²SCAN, from cells of slightly less and more volume with the shape and atoms relaxed, at 0 K", "program": "dft", "known_error": "In our tests of r²SCAN on three strongly magnetic metals, the net moment's fall with pressure was within 12% of the measured one in two of them, but three times too small in YFe₂, and in 29 crystals whose d ln m/d ln V was 1 or more, another meta-GGA found no magnetic order in half, and typically differed by a factor of two in the rest."}, "notes": ["The remaining notes are on the crystal's structure and ground state.", "r²SCAN puts the magnetic metals Cr, Fe and Co too low in energy beside many of their compounds, so one that has been made can seem unstable, most of all where that element is among its competing phases.", "r²SCAN can give a metal moments that are too large, or that the real one lacks, and can choose the wrong order."], "structure": {"origin_choice": 2, "cell": {"a": 7.016, "c": 3.868}, "sites": [["Ca", "2a", 0.25, 0.25, 0.25], ["Fe", "8g", 0.1182, 0.6304, 0.1316], ["B", "8g", 0.0567, 0.9211, 0.1367]], "relaxed_in": "r²SCAN", "starting_structure": "a calculated one from the Alexandria database"}, "values": {"log_moment_slope_with_log_volume": 2.08, "hydrostatic_bulk_modulus_GPa": 155}, "ground_state": {"method": "r²SCAN", "program": "dft", "energy_above_hull_meV_per_atom": 37, "magnetic_order": "antiferromagnetic"}, "notes_on_the_results": {"notes": ["With 2% less and more volume (steps of 0.02 in ln V), and the shape and atoms relaxed, in the same magnetic order, the pressure changes by +3.24 and −2.95 GPa, which is a bulk modulus of 155 GPa. Each 1% of volume changes a by 0.37% and c by 0.26%.", "The integral of the spin density's size, which is 0.96 μB per atom, changes by −4.21% when squeezed and by +4.13% when stretched, so d ln m/d ln V is 2.08."]}, "run_times": {"this_property": ["r²SCAN relaxation in a fixed cell, 5 runs (36 atoms, 256 k-points, spin-polarised): from 86 s (1 step) to 2.8 min (4 steps) on 16 vCPUs (Intel Xeon), summing to 10 min."]}}